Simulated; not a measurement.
{"formula": "NiRh2Cu", "space_group": "P4mm", "property": "optical response and colour of a metal", "method": {"name": "r²SCAN", "program": "dft", "known_error": "In our tests on 21 metals, its reflectance near 633 nm missed the measured one by 4 percentage points in the median, but by 19 to 28 in copper, TiN and AuAl₂, and in an earlier test by 38 in VN."}, "notes": ["The spectrum is that of independent particles, without local fields or spin–orbit coupling. The free electrons' damping isn't calculated, but taken as 0.1 eV. The transitions between bands are smeared by 0.1 eV, and their lifetimes, which would smooth peaks and dips, are left out.", "A reflectance is a flat surface's at normal incidence, and the colour is that of its mirror reflection in daylight. They and ε are means over polarisations. The film is free-standing and has that mean ε, and the sunlight is AM1.5G. The sphere is far smaller than the wavelength, and a value for a range is a mean over photon energy.", "r²SCAN puts the filled d bands of Cu too high, so any transitions from them begin too low, in a true metal by some tenths of an eV. These are the figures of the magnetic order that is given, and can change much with that order. The plasma energy and colour can be far off if the moments are false.", "The lowest plasmon is taken as the first energy at which ε₁ rises through zero with an ε₂ under 2, or under 5 if that zero is sharp.", "The remaining notes are on the crystal's structure and ground state.", "r²SCAN can give a metal moments that are too large, or that the real one lacks, and can choose the wrong order."], "values": {"unscreened_plasma_energy_of_free_electrons_eV": 5.32, "least_unscreened_plasma_energy_over_polarisations_eV": 4.7, "polarisation_of_plasmon_and_onset": "across c", "lowest_plasmon_eV": null, "interband_onset_eV": null, "reflectance_percent": {"450 nm": 70, "550 nm": 74, "633 nm": 76, "650 nm": 76}, "permittivity_at_633_nm": {"ε1": -23, "ε2": 26}, "interband_ε2": {"0.5 eV": 181, "0.75 eV": 135, "1 eV": 82, "1.25 eV": 51, "1.5 eV": 42, "2 eV": 25, "3 eV": 14, "5 eV": 5.0}, "plasmonic_quality_−ε1/ε2_at_633_nm": 0.88, "colour_CIELAB": {"L*": 89, "a*": 0, "b*": 3, "C*": 3}, "sunlight_absorbed_by_an_opaque_piece_percent": 23, "daylight_through_a_10_nm_film_percent": 16, "width_of_hyperbolic_range_eV": 0.0, "absorption_of_a_small_sphere_in_water_um2_per_um3": {"400 to 700 nm": 10, "700 to 1350 nm": 2.0}, "mean_interband_ε2_from_800_to_2500_nm": 92}, "structure": {"cell": {"a": 2.661, "c": 7.053}, "sites": [["Ni", "1a", 0, 0, 0], ["Rh", "1a", 0, 0, 0.4876], ["Rh", "1b", 0.5, 0.5, 0.753], ["Cu", "1b", 0.5, 0.5, 0.2294]], "relaxed_in": "r²SCAN", "starting_structure": "a calculated one from the Alexandria database"}, "ground_state": {"method": "r²SCAN", "program": "dft", "energy_above_hull_meV_per_atom": 60, "magnetic_order": "ferromagnetic"}, "notes_on_the_results": {"notes": ["The free electrons' plasma energy is 5.32 eV (5.6 across c and 4.7 along c). The plasmon is given for light polarised across c, where the crystal conducts best. That polarisation's ε₁ first rises through zero at 8.91 eV, but with an ε₂ of 2.2 that is too damped to count as a plasmon. With such a loss a zero counts only if its width is under a fifth of its energy, and this one's width is 7.92 eV. That polarisation has no plasmon up to 24 eV.", "For light polarised across c, the ε₂ of the transitions between bands is already over 1 at 0.3 eV, the lowest energy that is looked at, so no onset is given.", "At 633 nm, depending on the polarisation, it reflects 77% across c and 74% along c, a contrast of 2 points by the unrounded values.", "The absorption of a small sphere of it in water has no strong, clear peak between 0.5 and 5 eV, but rises to 108 μm² per μm³ by 5 eV. The sphere's plasmon needs ε₁ near −3.5 and a small ε₂."]}, "run_times": {"this_property": ["r²SCAN single point with independent-particle optics (4 atoms, 4,332 k-points, 2,166-point k-mesh for the optics, 70 bands, k·p interpolation between the k-points, spin-polarised): 4.9 min on 4 vCPUs (Intel Xeon)."]}}